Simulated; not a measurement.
{"formula": "ScVIr2Sb2", "space_group": "Pmn2_1", "property": "relaxed structure and formation energy", "method": {"name": "r²SCAN", "program": "our DFT code", "known_error": "On compounds other than oxides and halides in our tests, it missed measured formation enthalpies by 0.06 eV per atom and volumes by 1.6% on average. Its competing phases and elements may have used any of our builds. Put on one zero, their energies agreed within 0.13 meV per atom in nine of ten, but about one magnetic run in fifty ended in another state."}, "notes": ["A learned potential took the relaxation's first steps, and DFT finished it. No distortion of lower symmetry was looked for, except any that an order of spins or orbitals brings, so the crystal may be unstable against one.", "The values with spin–orbit coupling rest on a further run, with no atom moved. All the others leave it out. In our tests on six compounds, our DFT code and VASP differed by 0.01 eV per atom on average in the coupling's effect on the formation energy.", "The hull is built from a list of measured and predicted phases of these elements, in the same method. Most of those were relaxed by a learned potential and then loosely by DFT, which in a few left the potential's cell as it was.", "In our tests the cohesive energies of 22 transition metals missed by 0.4 eV per atom on average, and a compound carries its elements' errors in proportion.", "A label such as Ir1 counts that element's sites, in the structure's order.", "Our list of phases has no other structure of this formula, so none was compared."], "caution": "Some of these results are doubtful; see the notes after them.", "structure": {"cell": {"a": 4.385, "b": 8.698, "c": 6.157}, "sites": [["Sc", "2a", 0, 0.1258, 0], ["V", "2a", 0, 0.6212, 0.0227], ["Ir", "2a", 0, 0.3887, 0.2795], ["Ir", "2a", 0, 0.8547, 0.2392], ["Sb", "2a", 0, 0.1217, 0.4952], ["Sb", "2a", 0, 0.6285, 0.531]], "relaxed_in": "r²SCAN", "before_relaxation": {"source": "a calculated one from the Open Quantum Materials Database", "space_group": "Pmn2_1", "cell": {"a": 4.404, "b": 8.725, "c": 6.182}, "sites": [["Sc", "2a", 0, 0.1261, 0], ["V", "2a", 0, 0.6211, 0.0209], ["Ir", "2a", 0, 0.3886, 0.2782], ["Ir", "2a", 0, 0.8549, 0.2391], ["Sb", "2a", 0, 0.1217, 0.4946], ["Sb", "2a", 0, 0.6283, 0.5312]]}}, "values": {"formation_energy_eV_per_atom": -0.799, "energy_above_hull_meV_per_atom": 0, "cohesive_energy_eV_per_atom": 5.47, "band_gap_eV": 0.36, "gap_is_direct": false, "least_direct_gap_eV": 0.73, "density_g_per_cm3": 10.24, "volume_Å3_per_atom": 19.57, "magnetic_order": "none", "formation_energy_with_spin_orbit_eV_per_atom": -0.785, "band_gap_with_spin_orbit_eV": 0.31, "least_direct_gap_with_spin_orbit_eV": 0.67, "dimensions_of_bonding": 3, "is_polar": true, "nearest_neighbours_Å": {"V–Ir": 2.43, "Ir–Sb": 2.6, "Sc–Ir": 2.72}, "neighbours": {"Sc": "4 Ir (2 at 2.72, 1 at 2.78 and 1 at 2.86 Å) and 6 Sb (1 at 3.05, 4 at 3.07 and 1 at 3.11 Å)", "V": "4 Ir (1 at 2.43, 1 at 2.57 and 2 at 2.66 Å) and 6 Sb at 3.03 to 3.14 Å", "Ir1": "3 V (1 at 2.57 and 2 at 2.66 Å), 4 Sb (1 at 2.60 and 3 at 2.68 Å) and 1 Sc at 2.86 Å", "Ir2": "1 V at 2.43 Å, 4 Sb (1 at 2.66, 2 at 2.67 and 1 at 2.81 Å) and 3 Sc (2 at 2.72 and 1 at 2.78 Å)", "Sb1": "4 Ir (2 at 2.67, 1 at 2.68 and 1 at 2.81 Å), 4 Sc (1 at 3.05, 2 at 3.07 and 1 at 3.11 Å) and 2 V at 3.14 Å", "Sb2": "4 Ir (1 at 2.60, 1 at 2.66 and 2 at 2.68 Å), 4 V (1 at 3.03, 2 at 3.09 and 1 at 3.13 Å) and 2 Sc at 3.07 Å"}, "lowest_mixture_of_other_formulas": [{"formula": "VIr", "space_group": "Cmmm", "share_of_atoms": 0.333, "formation_energy_eV_per_atom": -0.605, "structure_is_from": "the Materials Project"}, {"formula": "IrSb2", "space_group": "P2_1/c", "share_of_atoms": 0.25, "formation_energy_eV_per_atom": -0.434, "structure_is_from": "the Materials Project"}, {"formula": "ScIrSb", "space_group": "F-43m", "share_of_atoms": 0.25, "formation_energy_eV_per_atom": -0.973, "structure_is_from": "OQMD"}, {"formula": "ScSb", "space_group": "Fm-3m", "share_of_atoms": 0.167, "formation_energy_eV_per_atom": -1.121, "structure_is_from": "the Materials Project"}], "energy_above_that_mixture_meV_per_atom": -59}, "notes_on_the_results": {"notes": ["With a gap as narrow as this crystal's, r²SCAN can put the wrong valley lowest, as it does in Ge.", "The formation energy is relative to hcp Sc (ferromagnetic in r²SCAN, unlike the real metal; the moments lower that metal by about 40 meV per Sc atom), bcc V, fcc Ir and rhombohedral Sb.", "The relaxed crystal is itself among the listed phases, one from OQMD.", "No moments survive from a start with parallel spins.", "The band gap is indirect, from Γ to a point near k = (0.45, 0, 0). The least direct gap lies at Γ. Here k is in the reciprocal axes of the conventional cell.", "In r²SCAN, a gap as narrow as this crystal's is often half the real one, or less."]}, "run_times": {"relaxation_and_ground_state": ["The learned potential PET-OMat, first guess at the structure, which DFT may not use (12 atoms): 14 s on 4 vCPUs (AMD EPYC).", "Our DFT code, r²SCAN single point, 6 runs (12 atoms): from 11 s (48 k-points) to 49 s (180 k-points) on 4 vCPUs (AMD EPYC), summing to 2.7 min.", "Our DFT code, r²SCAN relaxation (12 atoms, 80 k-points, 6 steps): 37 s on 4 vCPUs (AMD EPYC).", "Our DFT code, r²SCAN single point with band energies (12 atoms, 96 k-points, bands at 126 k-points): 17 s on 16 vCPUs (AMD EPYC).", "Our DFT code, r²SCAN single point with band energies, 2 runs (12 atoms, 96 k-points): 18 s (bands at 7 k-points) and 22 s (bands at 15 k-points) on 4 vCPUs (AMD EPYC).", "Our DFT code, r²SCAN+SOC single point with band energies (12 atoms, 48 k-points, bands at 15 k-points): 17 s on 16 vCPUs (AMD EPYC).", "Together these used 26 vCPU-minutes."]}}